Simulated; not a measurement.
{"material": "amorphous Al₀.₅Hf₀.₅O₁.₂₇N₀.₃₂ on GaN", "family": "amorphous insulators on GaN and silicon carbide", "design": {"channel": "GaN", "host": "Al", "guest": "Hf", "share": 0.5, "nitrogen": 0.2}, "what": "one cell of amorphous Al₀.₅Hf₀.₅O₁.₂₇N₀.₃₂", "formula": "Al22Hf22N14O56", "method": "Quenched from the melt with the learned potential PET-MAD, which also gave the vibrations, and relaxed with its cell in r²SCAN (our DFT code). The gap with vibrations is from one snapshot, so its difference from the gap at rest is noisy. A gap is at Γ. It passes over one filled level for every 20 anions, and up to as many empty ones that are spread over fewer than ten atoms. The optical permittivity is from r²SCAN in VASP.", "check_against_measurements": {"summary": "Barriers for holes were compared with 18 photoemission values from three groups, mostly of simple oxides on GaN. A change of insulator within one group's values was 0.63 eV off, against 1.03 eV for predicting no change, but among the metal oxides alone it was hardly better than predicting no change. Barriers for electrons failed the same check (1.6 eV off, no better than no change), and oxynitrides, the interface's own dipole and the other properties are unchecked.", "properties": {"barrier for holes": {"bar": "missed, with an error in a change of 0.63 eV, where 0.5 was allowed and predicting no change gives 1.03", "least_change_taken_as_resolved": "0.65 eV"}}, "failed": {"barrier for electrons": "an error in a change of 1.63 eV, against a bar of 0.50 and 1.60 for predicting no change"}}, "known_limit": "Against 12 measured cases on GaN and SiC, ten of this method's conduction edges were within about 0.8 eV, as often high as low. MgO's was about 3 eV too low, and that of an oxide of Al and Ti 1.5 eV too high. So a change in the barrier for electrons between insulators was no better than predicting none.", "caveats": ["By our own rule, a cell is partly crystallised if its cations' strongest Bragg peak is over half a perfect crystal's. Glassy ones have 0.15 to 0.4 of it, and some lie between.", "The hybrid's gaps of these glasses can miss those of real films by about 2 eV either way. Silica's is 9.9 eV against a measured 8.9 (Afanas'ev and Stesmans, 2000), and MgO's barriers on GaN are 2.3 eV for holes and 0.1 for electrons, against a measured 1.2 and 2.8 (Supardan and colleagues, 2019)."], "quench_ps": 13.8, "partly_crystallised": false, "density_g_cm3": 6.563, "optical_permittivity_zz": 3.87, "gap_ev": {"r2scan": 3.83, "hse06": 4.718, "dielectric_dependent_pbe0": 5.533, "dielectric_dependent_pbe0_with_vibrations": 5.521}, "cations": {"Al": {"anions_around": 4.318, "median_bond_angstrom": 1.821}, "Hf": {"anions_around": 6.091, "median_bond_angstrom": 2.117}}, "largest_force_left_ev_angstrom": 0.03, "structure_from_learned_potential": {"lattice_angstrom": [[11.251, 0.0, 0.0], [0.0, 11.251, 0.0], [0.0, 0.0, 11.251]], "sites_fractional": [["Hf", 0.7075, 0.6492, 0.3111], ["Al", 0.1927, 0.793, 0.2989], ["Al", 0.7549, 0.9362, 0.2057], ["Al", 0.03, 0.1053, 0.5018], ["Hf", 0.4598, 0.1223, 0.0843], ["O", 0.0568, 0.5083, 0.8069], ["O", 0.7116, 0.053, 0.1034], ["N", 0.5712, 0.1025, 0.9285], ["Hf", 0.6204, 0.5429, 0.7272], ["O", 0.9178, 0.8695, 0.5401], ["O", 0.7716, 0.9375, 0.8007], ["O", 0.2888, 0.2138, 0.3461], ["Al", 0.4469, 0.2573, 0.3658], ["O", 0.177, 0.7453, 0.668], ["O", 0.4365, 0.0429, 0.254], ["O", 0.1602, 0.555, 0.0259], ["O", 0.4596, 0.7364, 0.0084], ["O", 0.4995, 0.8301, 0.444], ["O", 0.0458, 0.6339, 0.505], ["Al", 0.1919, 0.2106, 0.9975], ["O", 0.8102, 0.6338, 0.1515], ["Hf", 0.0521, 0.8875, 0.6655], ["Al", 0.7692, 0.1946, 0.1376], ["Al", 0.2958, 0.0535, 0.3326], ["O", 0.7551, 0.2467, 0.2797], ["O", 0.7979, 0.3211, 0.4775], ["Hf", 0.9733, 0.7495, 0.1261], ["N", 0.2649, 0.7406, 0.8937], ["O", 0.3614, 0.2722, 0.5528], ["Al", 0.9768, 0.3307, 0.113], ["O", 0.0692, 0.8831, 0.8436], ["Hf", 0.7906, 0.0702, 0.6844], ["Hf", 0.6742, 0.2468, 0.871], ["O", 0.0383, 0.1351, 0.3498], ["O", 0.803, 0.137, 0.88], ["N", 0.139, 0.0682, 0.049], ["N", 0.719, 0.0078, 0.3461], ["Hf", 0.0222, 0.5375, 0.3513], ["O", 0.4892, 0.2789, 0.2085], ["Hf", 0.0356, 0.0453, 0.1972], ["O", 0.8437, 0.5535, 0.4064], ["Al", 0.7992, 0.3909, 0.3353], ["O", 0.7275, 0.4239, 0.8369], ["Al", 0.1983, 0.6497, 0.5469], ["Hf", 0.7666, 0.487, 0.0266], ["N", 0.6647, 0.9622, 0.5775], ["O", 0.7487, 0.7606, 0.4453], ["O", 0.5365, 0.3981, 0.6397], ["N", 0.1344, 0.3357, 0.0819], ["Hf", 0.2082, 0.3412, 0.4687], ["Al", 0.7167, 0.0075, 0.9438], ["O", 0.6619, 0.803, 0.2112], ["O", 0.137, 0.9906, 0.5448], ["O", 0.9786, 0.0671, 0.707], ["O", 0.5944, 0.5388, 0.0842], ["O", 0.1749, 0.4453, 0.3102], ["Al", 0.7416, 0.1725, 0.4172], ["Hf", 0.4451, 0.0081, 0.8234], ["O", 0.951, 0.7059, 0.9526], ["O", 0.2707, 0.7264, 0.429], ["O", 0.7215, 0.6302, 0.921], ["O", 0.2753, 0.5058, 0.5498], ["O", 0.4401, 0.4168, 0.3928], ["N", 0.7145, 0.6995, 0.687], ["O", 0.7061, 0.3088, 0.0462], ["Hf", 0.813, 0.765, 0.8345], ["O", 0.6703, 0.2067, 0.6939], ["O", 0.334, 0.7696, 0.2248], ["Al", 0.0512, 0.2102, 0.7334], ["Hf", 0.2014, 0.9336, 0.949], ["Al", 0.2099, 0.4528, 0.1562], ["N", 0.1316, 0.2153, 0.588], ["O", 0.1461, 0.812, 0.0798], ["N", 0.4853, 0.8463, 0.7581], ["O", 0.4869, 0.5898, 0.8185], ["O", 0.3622, 0.0255, 0.4734], ["O", 0.9238, 0.1846, 0.1241], ["Al", 0.9023, 0.4403, 0.8], ["Hf", 0.8716, 0.6763, 0.5699], ["Al", 0.415, 0.7333, 0.3567], ["Hf", 0.0947, 0.6864, 0.8357], ["O", 0.3477, 0.2207, 0.0055], ["N", 0.9269, 0.4181, 0.9734], ["O", 0.5233, 0.6307, 0.308], ["Hf", 0.2817, 0.1033, 0.6118], ["N", 0.5711, 0.188, 0.4548], ["O", 0.1266, 0.2688, 0.86], ["O", 0.264, 0.0217, 0.7794], ["O", 0.1824, 0.9522, 0.291], ["O", 0.0329, 0.4007, 0.4844], ["O", 0.9264, 0.3053, 0.7131], ["Al", 0.4365, 0.4805, 0.5413], ["Al", 0.5275, 0.2398, 0.6069], ["Al", 0.4194, 0.7274, 0.848], ["Hf", 0.6245, 0.7191, 0.0547], ["N", 0.0747, 0.684, 0.2613], ["O", 0.8602, 0.1001, 0.5128], ["O", 0.7189, 0.8534, 0.9869], ["O", 0.8548, 0.5053, 0.6541], ["N", 0.9142, 0.9081, 0.1832], ["N", 0.9515, 0.7327, 0.7215], ["O", 0.3781, 0.9799, 0.9932], ["Al", 0.9054, 0.3793, 0.572], ["Al", 0.0929, 0.4248, 0.9404], ["O", 0.3497, 0.5217, 0.1474], ["O", 0.9237, 0.4167, 0.2354], ["Al", 0.7867, 0.9211, 0.4693], ["Hf", 0.5043, 0.4611, 0.2206], ["Hf", 0.5787, 0.7978, 0.6111], ["Hf", 0.2866, 0.6869, 0.0665], ["O", 0.5169, 0.6142, 0.5742], ["Hf", 0.5486, 0.006, 0.4204], ["O", 0.4502, 0.1274, 0.6913], ["O", 0.6755, 0.4687, 0.2863]]}, "structure_after_r2scan": {"lattice_angstrom": [[11.155, -0.054, -0.083], [-0.054, 11.245, -0.23], [-0.083, -0.23, 11.325]], "sites_fractional": [["Hf", 0.7085, 0.6481, 0.3057], ["Al", 0.1916, 0.7947, 0.3025], ["Al", 0.7518, 0.9366, 0.2038], ["Al", 0.0278, 0.104, 0.4982], ["Hf", 0.4614, 0.1198, 0.0815], ["O", 0.0561, 0.5043, 0.8098], ["O", 0.7057, 0.0528, 0.1042], ["N", 0.5698, 0.1005, 0.9248], ["Hf", 0.6254, 0.5447, 0.7299], ["O", 0.9152, 0.8702, 0.5467], ["O", 0.7742, 0.9389, 0.8016], ["O", 0.2898, 0.2123, 0.3443], ["Al", 0.4507, 0.2543, 0.3607], ["O", 0.1819, 0.7473, 0.6708], ["O", 0.4386, 0.0428, 0.2498], ["O", 0.1601, 0.5541, 0.0307], ["O", 0.4576, 0.7376, 0.0099], ["O", 0.4976, 0.8296, 0.4482], ["O", 0.0471, 0.6377, 0.505], ["Al", 0.1941, 0.2113, 0.9972], ["O", 0.8169, 0.6337, 0.1487], ["Hf", 0.0563, 0.892, 0.6701], ["Al", 0.7663, 0.1956, 0.1368], ["Al", 0.2985, 0.0526, 0.3261], ["O", 0.7523, 0.2432, 0.2807], ["O", 0.8004, 0.322, 0.4761], ["Hf", 0.9739, 0.7481, 0.125], ["N", 0.2622, 0.7382, 0.8965], ["O", 0.3588, 0.2746, 0.5564], ["Al", 0.9762, 0.3297, 0.1097], ["O", 0.0679, 0.8845, 0.8478], ["Hf", 0.7921, 0.0707, 0.687], ["Hf", 0.6698, 0.2455, 0.8717], ["O", 0.0333, 0.1377, 0.3499], ["O", 0.8006, 0.1399, 0.8825], ["N", 0.1432, 0.0711, 0.0546], ["N", 0.7191, 0.0051, 0.3481], ["Hf", 0.0234, 0.5389, 0.3512], ["O", 0.4903, 0.2764, 0.2064], ["Hf", 0.0341, 0.0478, 0.196], ["O", 0.8433, 0.5526, 0.406], ["Al", 0.7997, 0.3898, 0.3362], ["O", 0.727, 0.4214, 0.8383], ["Al", 0.2014, 0.6524, 0.547], ["Hf", 0.7681, 0.4866, 0.0266], ["N", 0.6643, 0.9625, 0.5785], ["O", 0.7478, 0.759, 0.4438], ["O", 0.5387, 0.3997, 0.6395], ["N", 0.1347, 0.3369, 0.0822], ["Hf", 0.2075, 0.3407, 0.4685], ["Al", 0.7141, 0.0078, 0.9418], ["O", 0.6623, 0.7992, 0.2079], ["O", 0.1323, 0.9894, 0.5414], ["O", 0.9816, 0.0675, 0.7138], ["O", 0.5969, 0.5426, 0.0889], ["O", 0.1766, 0.4467, 0.3121], ["Al", 0.7427, 0.1722, 0.4172], ["Hf", 0.4377, 0.0093, 0.8178], ["O", 0.9536, 0.7058, 0.9496], ["O", 0.2699, 0.7266, 0.43], ["O", 0.7243, 0.6281, 0.9174], ["O", 0.2773, 0.5082, 0.5492], ["O", 0.4437, 0.4141, 0.3926], ["N", 0.7161, 0.702, 0.6872], ["O", 0.705, 0.31, 0.0482], ["Hf", 0.8154, 0.7678, 0.8349], ["O", 0.6703, 0.2059, 0.6948], ["O", 0.3338, 0.77, 0.2296], ["Al", 0.0533, 0.2118, 0.7322], ["Hf", 0.1995, 0.9307, 0.9564], ["Al", 0.2095, 0.4569, 0.1597], ["N", 0.1293, 0.2162, 0.5859], ["O", 0.1477, 0.814, 0.0834], ["N", 0.4823, 0.8451, 0.7588], ["O", 0.4899, 0.5931, 0.819], ["O", 0.3603, 0.0253, 0.4677], ["O", 0.9218, 0.1837, 0.1221], ["Al", 0.8995, 0.4374, 0.8021], ["Hf", 0.8692, 0.6769, 0.5692], ["Al", 0.4138, 0.7302, 0.3587], ["Hf", 0.0934, 0.6838, 0.8295], ["O", 0.3515, 0.2187, 0.0013], ["N", 0.9271, 0.4154, 0.973], ["O", 0.5237, 0.6278, 0.3139], ["Hf", 0.2795, 0.1038, 0.6069], ["N", 0.5712, 0.188, 0.4555], ["O", 0.1296, 0.2702, 0.8608], ["O", 0.2574, 0.0206, 0.7697], ["O", 0.1794, 0.9529, 0.29], ["O", 0.0342, 0.4051, 0.4854], ["O", 0.9268, 0.3045, 0.7107], ["Al", 0.4385, 0.4794, 0.5418], ["Al", 0.5266, 0.2405, 0.6074], ["Al", 0.417, 0.7285, 0.8489], ["Hf", 0.6244, 0.7182, 0.0482], ["N", 0.0735, 0.6837, 0.2612], ["O", 0.8608, 0.1002, 0.5162], ["O", 0.7151, 0.8552, 0.9839], ["O", 0.8538, 0.5057, 0.658], ["N", 0.9125, 0.9086, 0.1791], ["N", 0.9532, 0.7367, 0.7198], ["O", 0.3783, 0.9782, 0.9869], ["Al", 0.9089, 0.3803, 0.5737], ["Al", 0.0939, 0.4235, 0.9418], ["O", 0.3514, 0.5232, 0.1502], ["O", 0.9219, 0.4147, 0.2342], ["Al", 0.7867, 0.9202, 0.4704], ["Hf", 0.5044, 0.4591, 0.2212], ["Hf", 0.5772, 0.7963, 0.613], ["Hf", 0.2857, 0.6867, 0.068], ["O", 0.5187, 0.6143, 0.577], ["Hf", 0.5493, 0.0037, 0.4247], ["O", 0.4497, 0.1278, 0.689], ["O", 0.6778, 0.4668, 0.2815]]}, "run_times": ["r²SCAN and HSE06 on the channel's crystal in our DFT code (4 atoms): 11 s on 16 vCPUs (Intel Xeon).", "melt, quench and vibrations of the glass with PET-MAD, 6 runs (114 atoms): 3,104 to 4,281 s each on 4 vCPUs (AMD EPYC).", "r²SCAN relaxation of the glass in our DFT code, 6 runs (114 atoms): 205 to 747 s each on 16 vCPUs (Intel Xeon).", "levels of the glass in our DFT code, once with HSE06 and twice with dielectric-dependent PBE0, 6 runs (114 atoms): 409 to 640 s each on 16 vCPUs (AMD EPYC).", "melt and quench of the insulator on the channel with PET-MAD, 10 runs (295 atoms): 1,463 to 2,541 s each on 16 vCPUs (AMD EPYC).", "r²SCAN relaxation of the stack in our DFT code, 10 runs (385 atoms): 346 to 1,913 s each on 16 vCPUs (AMD EPYC, Intel Xeon)."]}